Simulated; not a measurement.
{"formula": "Ba2Pd2Al", "space_group": "Fdd2", "property": "optical response and colour of a metal", "method": {"name": "r²SCAN", "program": "dft", "known_error": "In our tests on 21 metals, its reflectance near 633 nm missed the measured one by 4 percentage points in the median, but by 19 to 28 in copper, TiN and AuAl₂, and in an earlier test by 38 in VN."}, "notes": ["The spectrum is that of independent particles, without local fields or spin–orbit coupling. The free electrons' damping isn't calculated, but taken as 0.1 eV. The transitions between bands are smeared by 0.1 eV, and their lifetimes, which would smooth peaks and dips, are left out.", "A reflectance is a flat surface's at normal incidence, and the colour is that of its mirror reflection in daylight. They and ε are means over polarisations. The film is free-standing and has that mean ε, and the sunlight is AM1.5G. The sphere is far smaller than the wavelength, and a value for a range is a mean over photon energy.", "The lowest plasmon is taken as the first energy at which ε₁ rises through zero with an ε₂ under 2, or under 5 if that zero is sharp. The strongest peak of energy loss can lie far higher."], "caution": "The crystal's structure or ground state is in some doubt; see the notes after the results.", "values": {"unscreened_plasma_energy_of_free_electrons_eV": 2.36, "least_unscreened_plasma_energy_over_polarisations_eV": 1.97, "polarisation_of_plasmon_and_onset": "along b", "lowest_plasmon_eV": 7.0, "interband_onset_eV": null, "reflectance_percent": {"450 nm": 42, "550 nm": 46, "633 nm": 54, "650 nm": 55}, "permittivity_at_633_nm": {"ε1": -4.7, "ε2": 11}, "interband_ε2": {"0.5 eV": 43, "0.75 eV": 41, "1 eV": 34, "1.25 eV": 23, "1.5 eV": 21, "2 eV": 11, "3 eV": 8.3, "5 eV": 5.4}, "plasmonic_quality_−ε1/ε2_at_633_nm": 0.43, "colour_CIELAB": {"L*": 75, "a*": 4, "b*": 6, "C*": 7}, "sunlight_absorbed_by_an_opaque_piece_percent": 45, "daylight_through_a_10_nm_film_percent": 41, "width_of_hyperbolic_range_eV": 0.0, "absorption_of_a_small_sphere_in_water_um2_per_um3": {"400 to 700 nm": 26, "700 to 1350 nm": 6.5}, "mean_interband_ε2_from_800_to_2500_nm": 32}, "structure": {"cell": {"a": 11.023, "b": 15.727, "c": 6.306}, "sites": [["Ba", "16b", 0.0796, 0.1995, 0], ["Pd", "16b", 0.0925, 0.13, 0.4899], ["Al", "8a", 0, 0, 0.2872]], "relaxed_in": "r²SCAN", "starting_structure": "a calculated one, made by putting other elements into a structure from the Materials Project or the Crystallography Open Database and relaxing it with the learned potential PET-OMat"}, "ground_state": {"method": "r²SCAN", "program": "dft", "energy_above_hull_meV_per_atom": 32, "magnetic_order": "none"}, "notes_on_the_results": {"notes": ["The free electrons' plasma energy is 2.36 eV (2.4 along a, 2.6 along b and 2.0 along c). The plasmon is given for light polarised along b, where the crystal conducts best. That polarisation's ε₁ first rises through zero at 0.69 eV, but with an ε₂ of 49 that is too damped to count as a plasmon. The lowest zero that is sharp, or has little loss, is the plasmon at 7.00 eV. By axis, the lowest plasmons are: none under 8 eV (a zero at 0.67 eV is too damped) along a, 7.00 eV (a zero at 0.69 eV is too damped) along b and none under 8 eV (a zero at 0.51 eV is too damped) along c.", "For light polarised along b, the ε₂ of the transitions between bands is already over 1 at 0.3 eV, the lowest energy that is looked at, so no onset is given. A clear window, in which it stays under 1 just above the plasmon, is looked for only where the plasmon lies under 5 eV.", "At 633 nm, by axis, ε is −4.8 + 12i along a, −8.9 + 12i along b and −0.39 + 9.3i along c. Depending on the polarisation, it reflects 55% along a, 64% along b and 42% along c, a contrast of 22 points.", "The absorption of a small sphere of it in water has no strong, clear peak between 0.5 and 5 eV, but rises to 91 μm² per μm³ by 5 eV. The sphere's plasmon needs ε₁ near −3.5 and a small ε₂.", "From 1.99 eV to 3.57 eV, ε₁ is negative for one polarisation and positive for another, and that is the widest of several such stretches. But to count as hyperbolic it has to be larger in size than ε₂ in both, and no such range is 0.05 eV wide. Within that stretch it comes nearest at 2.24 eV, where ε is −3.3 + 8.9i along a, −3.5 + 9.1i along b and 2.5 + 10i along c.", "The remaining notes are on the crystal's structure and ground state.", "Another structure of this formula, one from Alexandria in space group R-3m, lies 21 meV per atom below the crystal."]}, "run_times": {"this_property": ["r²SCAN single point with independent-particle optics (10 atoms, 240 k-points, 120-point k-mesh for the optics, 175 bands, k·p interpolation between the k-points): 2.2 min on 4 vCPUs (AMD EPYC)."]}}